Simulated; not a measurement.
{"formula": "AgSnVO5", "space_group": "C2/c", "property": "refractive index and optical absorption", "method": {"name": "r²SCAN by independent particles, moved to HSE06's gap, without excitons, local fields, phonons or spin–orbit coupling", "program": "dft", "known_error": "In our tests on 54 crystals with direct gaps over 1.2 eV, it missed the refractive index measured below the gap by 3% on average, while Abbe numbers were about a quarter too high, and absorption near the edge was often only half the measured."}, "notes": ["The onsets share the error of HSE06's gap. In our tests on 25 oxides of early transition metals to which it gave 2 to 4 eV, HSE06 missed the measured gap, mostly an edge of absorption, by 0.4 eV on average, and was usually too wide.", "Coordinates of k are in the reciprocal axes of the conventional cell.", "The remaining notes are on the crystal's structure and ground state.", "r²SCAN puts Cu's and Ag's filled d levels too high, so such a compound's gap is typically 0.8 to 1.5 eV too narrow, and can close."], "caution": "Some of these results are doubtful; see the notes after them.", "structure": {"cell": {"a": 7.106, "b": 9.016, "c": 7.356, "beta": 113.69}, "sites": [["Ag", "4e", 0, 0.3307, 0.25], ["Sn", "4a", 0, 0, 0], ["V", "4e", 0, 0.6734, 0.25], ["O", "4e", 0, 0.0801, 0.25], ["O", "8f", 0.0937, 0.2123, 0.6206], ["O", "8f", 0.1925, 0.4366, 0.9112]], "relaxed_in": "r²SCAN", "starting_structure": "a calculated one from the Alexandria database"}, "values": {"refractive_index_at_long_wavelengths": 2.07, "electronic_permittivity": 4.3, "refractive_index_at_589_nm": 2.15, "refractive_index_at_589_nm_by_polarisation": {"at 41° from a": 2.1, "at 17° from c": 2.13, "along b": 2.21}, "birefringence_at_long_wavelengths": 0.086, "birefringence_at_589_nm": 0.107, "abbe_number": 18, "onset_of_direct_absorption_at_1_per_μm_eV": 3.28, "onset_above_band_gap_eV": 0.48, "onset_of_direct_absorption_at_10_per_μm_eV": 3.7, "direct_absorption_at_589_nm_per_μm": 0, "efficiency_of_an_ideal_solar_cell_0.5_μm_thick_by_direct_absorption_percent": 2.7}, "ground_state": {"method": "r²SCAN", "program": "dft", "energy_above_hull_meV_per_atom": 33, "magnetic_order": "none"}, "notes_on_the_results": {"notes": ["Every transition is moved up by 1.18 eV, which makes the least direct gap 2.91 eV, as in HSE06. The band gap in HSE06 is 2.80 eV, and without phonons nothing is absorbed between the two.", "The transition across r²SCAN's least direct gap, at the zone-boundary point k = (0, 1, 0), is forbidden or nearly so: its Kane energy 2|p|²/m is under 0.01 eV. The first transition at that point whose mean Kane energy is 1 eV or more lies 2.87 eV higher.", "Direct absorption that is under 1 per μm, but can still matter in a thick piece, begins at the least direct gap of 2.91 eV.", "Some polarisation reaches 1 per μm at 3.12 eV, and at 3.57 eV all of them do, a spread of 0.45 eV. The first polarisation lies along b and the last at 9° from a, 90° apart.", "Up to 10 eV, the mean ε₂, smoothed, has peaks of 2.0 at 4.8 eV, 4.4 at 6.0 eV, 5.3 at 8.0 eV and 4.9 at 8.9 eV.", "Sunlight (AM1.5G) offers 3.1 mA/cm² above the band gap of 2.80 eV, of which a film 500 nm thick on a mirror, with no reflection at its front, absorbs 1.2 by direct transitions. With only the radiative loss of a perfect absorber with that gap, a film's efficiency would be 2.7%.", "Spin–orbit coupling, which is left out, narrows the least direct gap by 0.06 eV, and may move the onsets by as much."]}, "run_times": {"this_property": ["HSE06 single point with band energies (16 atoms, 45 k-points, bands at 5 k-points): 30 s on 16 vCPUs (AMD EPYC).", "r²SCAN single point with independent-particle optics, 2 runs (16 atoms, 84 k-points): 29 s (1 k-point for the optics, 33 empty bands) and 7.8 min (58 empty bands) on 4 vCPUs (AMD EPYC).", "Together these used 41 vCPU-minutes."]}}